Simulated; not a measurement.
{"property": "core-level binding energies and their shifts (XPS)", "surface": "bare Ir(111)", "species": "C4F6 (hexafluorobutadiene), adsorbed whole. 4 of its C are each bonded to 1 Ir of the surface.", "structure_from": "r²SCAN+rVV10 in our DFT code relaxed it, after a search with a learned potential. It's the lowest structure found in which the adsorbate stays whole, and its reactions, which may lead lower, weren't searched for. In that functional it lies at -3.55 eV from the clean slab and the free adsorbate.", "series": ["Core levels after adsorption of the fluorocarbons on bare Ir(111), changing the carbon frame", "Core levels after adsorption of C4F6 on the close-packed faces of bare metals, changing the metal"], "slab": "The slab was cut from the bulk crystal, with 4 atomic layers. The lowest 2 are held at the bulk's places. Here its cell has 64 Ir, 6 F and 4 C in all, on 1.02 nm², which makes 0.98 of the added species per nm².", "definition": "A binding energy is the energy that takes one electron out of that atom's core shell, with the other electrons relaxed and the nuclei held, as in the main line of an X-ray photoelectron spectrum (XPS). It counts from the Fermi level. For a shift from a gas, the clean face's work function is added. A shift is this line less the other, so that a positive one is a higher binding energy. Its initial-state part is the change in the depth of the shell's Kohn–Sham level without a hole, and its final-state part is the rest, which is negative where the hole is better screened. Satellites, multiplets and vibrations are left out.", "method": "Plane-wave PAW DFT in VASP 6.6.1, in r²SCAN, RPBE and PBEsol, all on that one structure, with a cutoff of 450 eV, real-space projectors, Gaussian smearing of 0.15 eV, a shifted 3×3 mesh, and the Coulomb kernel cut off across the vacuum. The PAW files are Ir, F and C. Each energy is the difference of two self-consistent total energies, with and without the hole (ΔSCF). The hole is spherical and has no spin, and the rest of the core is frozen. The runs have no spin. The electron goes to the Fermi level. Our own classical correction, for a charge and its mirror image with the calculated dipole, takes out the repulsion of the hole's periodic images. Charges are Bader's, from critic2, and count the hole's own. They're only a rough guide to a shift, since a hole makes its atom's basin swell, and the border between two atoms of one element moves easily. So a species' gain of Bader electrons overstates what the hole draws from the slab, most of all where its atom is bonded to the surface. A bond here is a distance within about 0.4 Å of the sum of two covalent radii.", "scale": "The calculation gives only differences, so each functional is made to match one measured line of each element, which no shift depends on: C 1s at 290.84 eV in CH4 gas (as given by Wang and Chong, 2025); F 1s at 694.31 eV in HF gas (as given by Beach, 1985); Ir 4f7/2 at 60.8 eV from the Fermi level in iridium (as given by the X-Ray Data Booklet).", "known_errors": "Our lab check was on faces of metals, clean and with atoms or small molecules. r²SCAN missed 19 measured shifts of the substrate's own top atoms by 0.07 eV on average, or 20% of their mean size (RPBE by 0.06 eV and PBEsol by 0.06 eV), and by 0.1 at most, and had the right sign in 15 of the 15 of 0.2 eV or more. It missed 34 binding energies by 0.20 eV on average, or 0.05% (RPBE by 0.26 eV and PBEsol by 0.27 eV), and by 0.7 at most. In a change of those from one species or surface to another it missed by 0.29 eV, or 23% of the changes' mean size. That met our own marks. It had no case like this one, with such a species on this sort of substrate, so these values' errors may be larger. On the molecules by which we chose the PAW files, r²SCAN's shifts differed on average from those of all-electron PySCF, whose whole core relaxes, by 0.05 eV for C (1%; 10 molecules; 0.03 eV in the final-state part alone) and 0.03 eV for F (3%; 8 molecules; 0.01 eV in the final-state part alone). No all-electron calculation has tested the frozen core of Ir. In tests on Al, Cu or Ru, a line moved by 0.02 eV on average and 0.07 at most with the holes twice as far apart, at the same coverage (6 holes, in PBEsol); by 0.01 eV on average and 0.02 at most with a finer k-mesh (6 holes, in PBEsol); by 0.04 eV on average and 0.14 at most with a cutoff of 600 eV and exact projectors (6 holes, in r²SCAN). At the top of a tall species the holes' distance moved one by 0.11 eV. No thicker slab of a metal was tested. No shift of a surface species from a free molecule was checked against measurements, and such a one also has the error of the face's vacuum level. The lines are for this coverage, and include the field of the species in the other cells. In three PBEsol tests outside metals, a quarter of the coverage moved a line by 0.14 to 0.37 eV, or 14 to 27% of the species' change to the vacuum level. A line also depends on its structure: bonds 0.02 Å shorter moved one molecule's Hf 4f by 0.22 eV.", "substrate": {"about": "Its own lines are of a hole in a supercell of 64 atoms of the bulk crystal, at the slab's calculated lattice. The scales' crystals have lattices of their own, so even a pure metal's line can differ a little from the one that sets its scale.", "binding_energy_eV": {"Ir 4f7/2": {"r²SCAN": 60.81, "RPBE": 60.81, "PBEsol": 60.81}}, "clean_face's_work_function_eV": {"r²SCAN": 5.56, "RPBE": 5.35, "PBEsol": 5.64}, "work_function_with_the_species_in_r²SCAN_eV": 6.4}, "lines": [{"line": "C 1s", "atom": "C1", "which_is": "C in C4F6, bonded to F and 2 C, and to Ir of the surface", "atoms_like_it_with_itself": 2, "bond_lengths_ang": {"F": [1.37], "C": [1.51, 1.53], "surface Ir": [2.11]}, "height_over_the_clean_face's_outermost_heavy_atom_ang": 2.0, "binding_energy_eV": {"r²SCAN": 285.29, "RPBE": 285.35, "PBEsol": 285.52}, "shifts": [{"from": "free C4F6's C bonded to 2 C and F", "eV": {"r²SCAN": -3.31, "RPBE": -3.15, "PBEsol": -2.94}, "initial-state_part_in_r²SCAN_eV": 0.07, "final-state_part_in_r²SCAN_eV": -3.38}], "in_r²SCAN": {"bader_charge_without_and_with_the_hole_e": [0.52, -0.34], "species'_gain_of_bader_electrons_with_the_hole": 0.98, "correction_for_the_hole's_images_already_included_eV": -0.01}}, {"line": "F 1s", "atom": "F2", "which_is": "F in C4F6, bonded to C", "atoms_like_it_with_itself": 6, "bond_lengths_ang": {"C": [1.35]}, "height_over_the_clean_face's_outermost_heavy_atom_ang": 3.0, "binding_energy_eV": {"r²SCAN": 685.17, "RPBE": 685.23, "PBEsol": 685.29}, "shifts": [{"from": "free C4F6's F bonded to C (the mean of 6 such atoms, at 694.42 eV in r²SCAN, which lie from 693.71 to 694.79)", "eV": {"r²SCAN": -3.69, "RPBE": -3.64, "PBEsol": -3.48}, "initial-state_part_in_r²SCAN_eV": -1.08, "final-state_part_in_r²SCAN_eV": -2.61}], "in_r²SCAN": {"bader_charge_without_and_with_the_hole_e": [-0.66, 0.03], "species'_gain_of_bader_electrons_with_the_hole": 0.71, "range_of_the_like_atoms'_initial-state_shifts_from_this_one_eV": [-0.34, 0.18], "correction_for_the_hole's_images_already_included_eV": -0.05}}, {"line": "C 1s", "atom": "C3", "which_is": "C in C4F6, bonded to 2 F and C, and to Ir of the surface", "atoms_like_it_with_itself": 2, "bond_lengths_ang": {"F": [1.35, 1.39], "C": [1.53], "surface Ir": [2.07]}, "height_over_the_clean_face's_outermost_heavy_atom_ang": 2.0, "binding_energy_eV": {"r²SCAN": 287.18, "RPBE": 287.17, "PBEsol": 287.32}, "shifts": [{"from": "free C4F6's C bonded to 2 F and C", "eV": {"r²SCAN": -3.35, "RPBE": -3.19, "PBEsol": -3.0}, "initial-state_part_in_r²SCAN_eV": -0.42, "final-state_part_in_r²SCAN_eV": -2.93}], "in_r²SCAN": {"bader_charge_without_and_with_the_hole_e": [1.07, 0.26], "species'_gain_of_bader_electrons_with_the_hole": 0.91, "correction_for_the_hole's_images_already_included_eV": -0.01}}, {"line": "Ir 4f7/2", "atom": "Ir4", "which_is": "surface Ir bonded to 9 Ir, and to C of the species", "atoms_like_it_with_itself": 4, "bond_lengths_ang": {"Ir": "2.70 to 2.75", "species C": [2.07]}, "height_over_the_clean_face's_outermost_heavy_atom_ang": 0.1, "binding_energy_eV": {"r²SCAN": 60.56, "RPBE": 60.56, "PBEsol": 60.55}, "shifts": [{"from": "the substrate's own line", "eV": {"r²SCAN": -0.25, "RPBE": -0.25, "PBEsol": -0.26}, "initial-state_part_in_r²SCAN_eV": -0.44, "final-state_part_in_r²SCAN_eV": 0.19}], "in_r²SCAN": {"bader_charge_without_and_with_the_hole_e": [0.06, -0.11], "correction_for_the_hole's_images_already_included_eV": 0.0}}], "agreement_of_the_functionals": {"shifts_whose_sign_they_agree_on": 4, "shifts_whose_sign_they_disagree_on": 0, "their_mean_span": "0.23 eV, or 9% of the shifts' mean size"}, "clean_face's_top_atoms'_binding_energies_in_r²SCAN_eV": ["Ir bonded to 9 Ir, 0.0 Å deep: 60.34", "Ir bonded to 12 Ir, 2.2 Å deep: 60.96"], "structure": {"about": "In Å, with z along the outward normal. The atoms with lines are numbered, and the rest of the species and the slab's nearest atoms follow.", "cell_ang": [[10.844, 0.0, 0.0], [-5.422, 9.391, 0.0], [0.0, 0.0, 20.0]], "atoms": ["C1 0.00 0.00 0.00", "F2 0.25 -2.74 0.91", "C3 1.14 -2.27 0.01", "Ir4 0.66 2.00 -1.93", "F 2.35 -2.82 0.40", "C 1.31 -0.75 0.00", "F 2.17 -0.36 1.01", "F -0.85 -0.39 1.00", "C 0.18 1.52 0.01", "F -1.05 2.07 0.39", "F 1.05 1.99 0.93", "Ir 0.68 -2.74 -1.95", "Ir 2.05 -0.37 -1.94", "Ir -0.71 -0.36 -1.95", "Ir -2.08 2.00 -2.05", "Ir -2.00 6.67 -2.04", "Ir -0.68 4.35 -2.05", "Ir 2.03 4.33 -2.04", "Ir 3.38 1.98 -2.04", "Ir -0.67 2.76 -4.21", "Ir 0.68 0.42 -4.18", "Ir 2.03 2.76 -4.21", "Ir -3.40 4.31 -2.05"]}, "run_times": ["the ground state of a slab in VASP, in PBEsol and then RPBE and then r²SCAN (74 atoms): 1,332 s on 16 vCPUs (Intel Xeon).", "a core hole of a slab in VASP, in PBEsol and then RPBE and then r²SCAN, 4 runs (74 atoms): 1,638 to 2,677 s each on 16 vCPUs (AMD EPYC, Intel Xeon)."]}